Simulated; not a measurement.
{"formula": "Zr3V3C", "space_group": "Fd-3m", "property": "a calculation that gave no result", "of": {"calculation": "a slab", "settings": {"faces": 3, "most_electrons": 2100, "hybrid_electrons": 1200, "states": true, "thickness": 12, "hybrid": false}, "face": "(1 0 0)"}, "method": {"name": "a slab, for the crystal as relaxed in r²SCAN", "program": "dft"}, "notes": ["The remaining notes are on the crystal's structure and ground state.", "r²SCAN can give a metal moments that are too large, or that the real one lacks, and can choose the wrong order."], "caution": "The crystal's structure or ground state is in some doubt; see the notes after the results.", "structure": {"origin_choice": 2, "cell": {"a": 12.302}, "sites": [["Zr", "48f", 0.4359, 0.125, 0.125], ["V", "16c", 0, 0, 0], ["V", "32e", 0.2012, 0.2012, 0.2012], ["C", "16d", 0.5, 0.5, 0.5]], "relaxed_in": "r²SCAN", "starting_structure": "a calculated one from the Materials Project"}, "ground_state": {"method": "r²SCAN", "program": "dft", "energy_above_hull_meV_per_atom": 87, "magnetic_order": "antiferromagnetic"}, "notes_on_the_results": {"notes": ["The slab of (1 0 0) gave no values. A run needed more time or memory than it was given.", "The remaining notes are on the crystal's structure and ground state.", "In its magnetic order, a distortion strains the crystal by up to 0.7% and shifts atoms by up to 0.01 Å, which is averaged out in the structure that is given."]}, "run_times": {"this_calculation": ["The learned potential PET-OMat, first guess at the structure, which DFT may not use (28 atoms): 14 s on 4 vCPUs (AMD EPYC).", "The learned potential PET-OMat, screening and relaxations of candidate slabs, 4 runs: from 47 s (at most 96 atoms, 1 face) to 2.1 min (at most 96 atoms, 4 faces) on 16 vCPUs, summing to 5.6 min.", "r²SCAN relaxation in a fixed cell, with its SCF unconverged, 2 runs (56 atoms, 25 k-points, spin-polarised, cell with vacuum): 36 to 95 min each on 16 vCPUs (AMD EPYC).", "r²SCAN relaxation in a fixed cell, unfinished (56 atoms, 25 k-points, spin-polarised, cell with vacuum): 5.0 h on 32 vCPUs (AMD EPYC).", "r²SCAN relaxation in a fixed cell, unfinished, 3 runs (spin-polarised, cell with vacuum): from 6.7 h (56 atoms, 25 k-points) to 8.3 h (84 atoms, 15 k-points) on 16 vCPUs (AMD EPYC), summing to 23 h.", "r²SCAN relaxation in a fixed cell, out of memory (56 atoms, 25 k-points, spin-polarised, cell with vacuum): 5 s on 32 vCPUs (AMD EPYC).", "Together these used 568 vCPU-hours."]}}